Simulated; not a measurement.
{"step": "Ir(Me-amd)(CO)2* → Ir(Me-amd)(CO)* + CO*", "covered_by": "O*, 12 in the cell, or 7.4 a nm²", "abbreviations": {"Me-amd": "N,N'-dimethylacetamidinate, C4H9N2"}, "face": "Ir(111)", "about": "Part of a network of reactions for the thermal atomic layer deposition of Ir on itself. The slab was cut from the crystal at rev-vdW-DF2's lattice (a = 3.859 Å), and is 11.1 Å thick, with its lowest 67% of atoms held. In rev-vdW-DF2's tests of this slab with Cl, CO and an adatom, a finer k-mesh than the energies' moved an energy of adsorption by up to 0.02 eV (1.0%), a wider cell (where the site was the same) by 0.05 eV (2.3%), and more held layers by 0.06 eV (2.9%), where the percentages are of those energies' mean size.", "method": "Plane-wave PAW DFT in our DFT code. rev-vdW-DF2 made the structures and vibrations, from starts that learned potentials proposed, and r²SCAN+rVV10, optB88-vdW and RPBE are single points on those structures. optB88-vdW is close kin to rev-vdW-DF2, so their agreement shows little. RPBE has no dispersion, so it binds large fragments too weakly, to the slab and to each other. A star marks what is adsorbed. Energies are electronic, with no zero-point energy unless they say so. PET-MAD ran with D3 dispersion. The slab is Ir150, with its lowest 100 atoms held, in a cell of 1.61 nm² by 30 Å, with a dipole correction. Its k-mesh is 2×2 shifted for structures and 3×3 shifted for energies, which are extrapolated from a Gaussian smearing of 0.2 eV. Each energy had a search for lower electronic states. rev-vdW-DF2's also tested for a magnet, and the other methods have spin only where it found one. In a bond or a structure the slab's atoms are marked (s) and the layer's (l), and z is from the slab's highest atom under the layer alone. Atoms count as bonded within 1.22 times the sum of their covalent radii plus 0.1 Å, and hollows of different stacking aren't told apart. Wavenumbers are with the slab held still, so by the reduced mass the stretch of a bond to one of its atoms is too low, by up to about half where that atom is much the lighter. The layer is held still too, so the stretch of a heavy atom's bond to one of its light atoms can be several times too low. The layer's copies are spectators, and whatever the equation names is added to them. Every structure has that same count, which stay whole on the slab but are arranged anew, and its energy is taken against the layer alone, as its own search arranged it, which needn't be the lowest way. What is added can squeeze the spectators into the rest of a small cell, which can cost more than on a wide face at this coverage. Only a metal atom that is added, bare or in a complex, may bond to spectators, and not if one of its ligands is their like. Any other bond to one counts as another species, and so as another step. Whether such a layer would form, or last at a process's temperature, isn't tested here. Each reactant and product is at its lowest found, in a cell of its own with the whole layer. But Ir(Me-amd)(CO)2* was sought by landing the free molecule, so a lower form may lie behind a barrier. A path may pass through such a form, and the values still count from the given one.", "the_layer_alone_in_rev-vdW-DF2": {"copies_by_their_bonds": {"O to 3 Ir": 12}}, "search": "The learned potential PET-MAD began 18 scans and 40 guesses with the bonds half made, tried tops in 64 further arrangements of the spectators, and refined the lowest. DFT tried 3 of its lowest paths, and a lower one may exist. Moves between sites, of the spectators too, are taken to be faster than the step.", "known_errors": ["Against 15 barriers of small molecules on Ru, Rh, Ir and NiAl, derived from measurements (three are those of functionals that match molecular beams, one of them RPBE), the mean absolute error was 0.41 eV (46% of the mean size) in rev-vdW-DF2, 0.50 (55%) in r²SCAN+rVV10, 0.35 (39%) in optB88-vdW and 0.16 (18%) in RPBE. On average rev-vdW-DF2 put the 7 from the gas 0.56 eV (77%) too low, the 5 splittings on the surface 0.29 eV (31%) too low and the 3 recombinations 0.28 eV (22%) too high. In rev-vdW-DF2, 29 differences between them of over 0.2 eV (0.87 on average) were 58% off, and 86% had the right sign. So rev-vdW-DF2 missed our pass mark (0.2 eV and 25%, with differences under 50% off and 85% right in sign). RPBE met it. Trends between faces are barely tested. No measured case had a halogen, a precursor or a large ligand, or was on Mo or a silicide.", "In all 26 whole reactions that were checked against tabulated enthalpies (of metal halides, carbonyls and RuO₄), all four methods put the way from the gaseous precursor to the film too far uphill, by a mean 1.6 to 1.9 eV a molecule (47% to 57% of the mean size). Their spread doesn't show this error, and how it's shared among the steps is unknown.", "That check is of clean faces. Among spectators only two values were checked, water's binding among O on Ru and CO's barrier to burning among O on Rh (with 0.44 of a layer, against the measured 0.5), and the mean absolute error was 0.18 eV (20% of the mean size) in rev-vdW-DF2, 0.33 (37%) in r²SCAN+rVV10, 0.18 (21%) in optB88-vdW and 0.27 (30%) in RPBE. These are too few for a pass.", "A lower arrangement may exist. A fragment that is no step's reactant has seldom had such a start.", "Of 161 random states and tops on covered faces, a search twice as long from another seed found one lower by over 0.1 eV for 29 (18%), by 1.12 eV at most, and only a higher one for 25. It found one for 1 of the 2 that had none.", "In 14 random cases with no spin in the narrower cells, VASP's r²SCAN+rVV10 gave the saddles' heights over their two ends within 0.008 eV of this program's on average (1.0% of their mean size), and 0.04 eV at worst."], "outcome": "The top is a saddle that was converged on DFT's forces, with a negative curvature along its mode. DFT relaxations from its two sides gave the structures before and after it. Those could stop at 0.05 eV/Å, so either may be a shelf and no true minimum.", "top_above_the_reactants_eV": {"covered": {"rev-vdW-DF2": 0.63, "r²SCAN+rVV10": 0.57, "optB88-vdW": 0.72}, "clean": {"rev-vdW-DF2": 0.07, "r²SCAN+rVV10": -0.04, "optB88-vdW": 0.14, "RPBE": 0.82}}, "top_above_the_free_molecule_eV": {"covered": {"rev-vdW-DF2": -1.64, "r²SCAN+rVV10": -2.43, "optB88-vdW": -1.53, "RPBE": 1.34, "range": "3.77 eV, 217% of their mean size (0.90 eV without RPBE)", "signs": "differ, but only by RPBE's"}, "clean": {"rev-vdW-DF2": -3.32, "r²SCAN+rVV10": -4.0, "optB88-vdW": -3.21, "RPBE": -0.64}}, "rise_of_the_top_from_the_clean_face_eV": {"rev-vdW-DF2": 1.69, "r²SCAN+rVV10": 1.56, "optB88-vdW": 1.68, "RPBE": 1.98, "range": "0.42 eV, 24% of their mean size (0.13 eV without RPBE)", "signs": "agree"}, "entrance": "PET-MAD pressed the molecule through the layer onto the slab and lifted it off in several ways, and DFT relaxed only the highest point of the lowest one or two, with the height of its centre held and springs that keep its bonds from stretching far, which can raise it. A point whose layer then moved by over 0.8 Å is passed over, so the easiest way in may be lower. It lay 3.4 Å from the slab, and at -1.25 eV against the free molecule in rev-vdW-DF2. So no clear barrier over the gas was seen, but the potential may hide one further in. In rev-vdW-DF2 it takes 0.6 eV/Å to hold it there, so it's on a steep slope, and the top lies elsewhere.", "rates": {"about": "By transition-state theory, at kT/h over the highest in free energy of the top and the two sides, with no tunnelling, diffusion or count of equivalent paths. Where two fragments meet, a constant is per site, and is to be multiplied by both coverages. The adsorbate's atoms vibrate harmonically on a rigid slab, with imaginary modes and those under 50 cm⁻¹ raised to that, which understates the entropy of what is loosely bound. They leave out the layer's own vibrations and the entropy of its arrangements. The products apart have no energy here, so no rise to them is counted.", "°C": [200, 300, 400], "forward": {"rev-vdW-DF2_zero_point_change_to_the_top_eV": -0.05, "rev-vdW-DF2_prefactor_over_the_top_at_300_°C_per_s": "3.7e+12", "log10_rate_constant_per_s": {"rev-vdW-DF2": [6.4, 7.5, 8.3], "r²SCAN+rVV10": [7.0, 8.0, 8.7], "optB88-vdW": [5.3, 6.6, 7.6], "RPBE": [6.0, 7.2, 8.0], "range": [1.7, 1.4, 1.1], "range_without_RPBE": [1.7, 1.4, 1.1]}}, "from_the_gas": {"about": "Of an ideal gas that is trapped at every collision, and then either leaves or takes this step, on 15 sites a nm². It assumes a free way to where the path begins, which may be a ready hole in the layer, so the real chance may be orders of magnitude lower.", "collisions_per_site_and_s_at_10_Pa": [4400.0, 4000.0, 3700.0], "log10_chance_per_collision_if_the_way_in_is_free": {"rev-vdW-DF2": [0.0, 0.0, 0.0], "r²SCAN+rVV10": [0.0, 0.0, 0.0], "optB88-vdW": [0.0, 0.0, 0.0], "RPBE": [-24.6, -22.0, -20.1], "range": [24.6, 22.0, 20.1], "range_without_RPBE": [0.0, 0.0, 0.0]}}}, "in_rev-vdW-DF2": {"apart": {"Ir(Me-amd)(CO)2*": "Ir to 1 Ir; N to 1 Ir (×2); C to 1 Ir"}, "along_the_path": {"before": {"eV_against_the_top_on_the_structures_mesh": -0.1, "parting_Ir1–C17_Å": 2.06, "bonded": "Ir to 3 Ir; N to 1 Ir (×2); C to 1 Ir (×2)"}, "top": {"eV_against_the_top_on_the_structures_mesh": 0.0, "parting_Ir1–C17_Å": 2.6, "bonded": "Ir to 4 Ir; N to 1 Ir (×2); C to 1 Ir (×2)"}, "after": {"eV_against_the_top_on_the_structures_mesh": -0.02, "parting_Ir1–C17_Å": 3.04, "bonded": "Ir to 3 Ir; N to 1 Ir (×2); C to 1 Ir (×2)"}}, "at_the_top": {"bonds_to_the_slab_Å": {"Ir1–Ir(s)": [2.52, 2.64, 2.99, 3.05], "N6–Ir(s)": [2.14], "C7–Ir(s)": [2.17], "N12–Ir(s)": [2.1], "C17–Ir(s)": [1.88]}, "own_bonds_Å": {"Ir1–N6": 2.07, "C2–N6": 1.47, "N6–C7": 1.48, "C7–C8": 1.51, "Ir1–N12": 2.08, "C7–N12": 1.53, "N12–C13": 1.47, "C17–O18": 1.16, "Ir1–C19": 1.86, "C19–O20": 1.16}, "bader_charge_e": -0.05, "bader_charges_e": {"Ir1": 0.6, "C2": 0.31, "N6": -0.92, "C7": 0.43, "C8": 0.02, "N12": -0.85, "C13": 0.31, "C17": 0.9, "O18": -1.07, "C19": 0.91, "O20": -1.09}, "work_function_eV": {"the_layer_alone": 6.26, "with_it": 5.49}, "wavenumbers_cm-1": "41i 35 67 70 105 109 119 141 194 209 225 258 265 292 298 310 322 341 349 388 408 449 465 470 507 518 529 554 632 699 776 1001 1014 1067 1076 1088 1098 1118 1123 1187 1354 1384 1390 1410 1416 1422 1431 1439 1445 1930 1976 2923 2937 2939 3003 3007 3013 3039 3043 3050", "to_the_nearest_spectators_Å": ["H4–O(l) 2.24", "H9–O(l) 2.48", "H16–O(l) 3.08"], "structure_Å": "Ir1 0.00 0.00 2.00; C2 2.97 0.50 2.87; H3 2.74 0.26 3.92; H4 4.03 0.26 2.67; H5 2.82 1.57 2.71; N6 2.06 -0.25 2.01; C7 2.11 -1.73 1.98; C8 2.90 -2.40 3.08; H9 2.84 -3.49 2.98; H10 3.96 -2.12 3.00; H11 2.53 -2.11 4.08; N12 0.61 -1.99 1.96; C13 0.06 -2.95 2.94; H14 0.49 -3.95 2.76; H15 0.29 -2.62 3.96; H16 -1.02 -3.00 2.81; C17 0.20 2.59 2.11; O18 0.28 3.05 3.17; C19 -1.24 0.05 3.38; O20 -2.02 0.09 4.24; Ir(s) -1.26 0.11 -0.18; Ir(s) 0.14 -2.24 -0.07; Ir(s) 1.65 0.16 -0.05; Ir(s) 0.15 2.41 0.24; Ir(s) 2.83 -2.20 -0.01; O(l) 5.52 -0.62 1.24; O(l) 2.78 -5.30 1.29; O(l) -2.41 -5.28 1.26"}}, "notes": ["Where a top lies below the reactants or the products, the barrier is only the rise to the higher of those.", "In RPBE the reactant lies above the free molecule at this structure, so barriers and rates from that state mean little there."], "run_times": ["a search for a fragment's layers with the learned potential PET-MAD (179 atoms): 2,130 s on 16 vCPUs (AMD EPYC).", "anneals by molecular dynamics, and relaxations with a learned potential, and not DFT (162 atoms): 146 s on one shared H100.", "relaxations with a learned potential, and not DFT (162 atoms): 1 s on one shared H100.", "rev-vdW-DF2 relaxation of a slab in our DFT code, 4 runs (162 atoms): 179 to 242 s each on 16 vCPUs (AMD EPYC).", "a run of our DFT code that needed more memory, 3 runs (162 to 182 atoms): 199 to 627 s each on 16 vCPUs (AMD EPYC, Intel Xeon).", "rev-vdW-DF2 single point on a slab in our DFT code, with a search for lower electronic states, 3 runs (162 to 182 atoms): 805 to 1,369 s each on 32 vCPUs (Intel Xeon).", "a search for a fragment's poses with the learned potential PET-MAD (170 atoms): 3,272 s on 16 vCPUs (AMD EPYC).", "a search for a step's saddles with the learned potential PET-MAD, 2 runs (170 to 182 atoms): 2,774 to 4,015 s each on 16 vCPUs (AMD EPYC, Intel Xeon).", "a search for a fragment's poses among spectators with the learned potential PET-MAD (182 atoms): 1,852 s on 16 vCPUs (Intel Xeon).", "rev-vdW-DF2 search for a saddle and its ends in our DFT code, with the learned potential PET-MAD choosing the steps (182 atoms): 5,495 s on 16 vCPUs (Intel Xeon).", "r²SCAN+rVV10 single point on a slab in our DFT code, with a search for lower electronic states, 2 runs (162 to 182 atoms): 582 to 1,490 s each on 16 vCPUs (AMD EPYC, Intel Xeon).", "optB88-vdW single point on a slab in our DFT code, with a search for lower electronic states, 2 runs (162 to 182 atoms): 315 to 456 s each on 16 vCPUs (AMD EPYC, Intel Xeon).", "RPBE single point on a slab in our DFT code, with a search for lower electronic states, 2 runs (162 to 182 atoms): 204 to 450 s each on 16 vCPUs (Intel Xeon).", "rev-vdW-DF2 single point on a slab in our DFT code, with a search for lower electronic states (162 atoms): 308 s on 16 vCPUs (Intel Xeon).", "rev-vdW-DF2 force constants of an adsorbate by finite differences in our DFT code, 4 runs (182 atoms): 2,157 to 5,646 s each on 16 vCPUs (Intel Xeon)."]}